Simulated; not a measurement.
{"formula": "C18H17NO", "space_group": "P-1", "property": "effective masses", "method": {"name": "r²SCAN+rVV10 without spin–orbit coupling or phonons, as the bare bands' conductivity masses, averaged over each edge's carriers at 300 K", "program": "The DFT code and BoltzTraP2 26.3.1"}, "notes": ["A carrier's mass is the harmonic mean over directions.", "The distance to the next band is the least at one k-point, among the states within 0.1 eV of the edge.", "Coordinates of k are in the reciprocal axes of the conventional cell.", "The remaining notes are on the crystal's structure and ground state.", "In a crystal of molecules, the gap in r²SCAN+rVV10 was typically 35 to 45% narrower than by G₀W₀ in our tests."], "caution": "Some of these results are doubtful; see the notes after them.", "values": {"electron_mass_mₑ": 2.9, "electron_masses_by_direction_mₑ": {"at 18° from a": 1.1, "at 18° from the normal to the ab plane": 11, "at 2° from the normal to the ac plane": 15}, "electron_density_of_states_mass_mₑ": 4.4, "effective_density_of_conduction_states_at_300_K_per_cm3": 2.3e+20, "conduction_bottom_at": "zone-boundary point k = (0, 0.5, −0.5)", "distance_to_the_next_conduction_band_eV": 0.14, "hole_mass_mₑ": 9.9, "hole_masses_by_direction_mₑ": {"at 8° from c": 5.5, "at 9° from the normal to the bc plane": 11, "at 3° from the normal to the ac plane": 31}, "hole_density_of_states_mass_mₑ": 9.0, "effective_density_of_valence_states_at_300_K_per_cm3": 6.8e+20, "valence_top_at": "near k = (−0.21, 0.28, 0.04)", "distance_to_the_next_valence_band_eV": 0.0}, "structure": {"cell": {"a": 8.224, "b": 9.032, "c": 8.868, "alpha": 97.53, "beta": 101.28, "gamma": 90.86}, "sites": [["C", "2i", 0.0244, 0.1144, 0.3155], ["C", "2i", 0.012, 0.1196, 0.8712], ["C", "2i", 0.0737, 0.0253, 0.7694], ["C", "2i", 0.0757, 0.7744, 0.5986], ["C", "2i", 0.1763, 0.5416, 0.2612], ["C", "2i", 0.2, 0.5303, 0.1091], ["C", "2i", 0.2114, 0.7135, 0.7107], ["C", "2i", 0.2387, 0.0597, 0.7364], ["C", "2i", 0.2754, 0.4627, 0.3662], ["C", "2i", 0.2763, 0.2036, 0.7069], ["C", "2i", 0.3182, 0.4372, 0.0611], ["C", "2i", 0.3654, 0.956, 0.7439], ["C", "2i", 0.394, 0.3692, 0.3177], ["C", "2i", 0.414, 0.3534, 0.1643], ["C", "2i", 0.4329, 0.2457, 0.6873], ["C", "2i", 0.4434, 0.8577, 0.3043], ["C", "2i", 0.4689, 0.7539, 0.8982], ["C", "2i", 0.4769, 1.0009, 0.2753], ["H", "2i", -0.0044, 0.6794, 0.5374], ["H", "2i", 0.0796, 0.1704, 0.2341], ["H", "2i", 0.0815, 0.2199, 0.9324], ["H", "2i", 0.1083, 0.9032, 0.1019], ["H", "2i", 0.0811, 0.6113, 0.2971], ["H", "2i", 0.1286, 0.0823, 0.4011], ["H", "2i", 0.1264, 0.5932, 0.0262], ["H", "2i", 0.1274, 0.8283, 0.5137], ["H", "2i", 0.1806, 0.2849, 0.7027], ["H", "2i", 0.2604, 0.4733, 0.486], ["H", "2i", 0.3357, 0.4304, 0.9424], ["H", "2i", 0.3201, 0.8263, 0.3186], ["H", "2i", 0.3799, 0.081, 0.2669], ["H", "2i", 0.4058, 0.6997, 0.975], ["H", "2i", 0.4586, 0.3592, 0.6689], ["H", "2i", 0.4712, 0.3087, 0.4007], ["H", "2i", 0.4607, 0.1487, 0.0316], ["O", "2i", 0.2054, 0.585, 0.7411], ["N", "2i", 0.3419, 0.8101, 0.7822]], "relaxed_in": "r²SCAN+rVV10", "starting_structure": "a measured one from the Crystallography Open Database"}, "ground_state": {"method": "r²SCAN+rVV10", "program": "dft", "energy_above_hull_meV_per_atom": 166, "magnetic_order": "none"}, "notes_on_the_results": {"notes": ["The remaining notes are on the crystal's structure and ground state.", "Its volume ends 6% smaller than in the measured structure from which it began. The calculation leaves out thermal and zero-point expansion."], "on_the_method": {"known_error": "We have no test on crystals of molecules or on bands as narrow as its holes', whose masses depend strongly on the functional, and whose real carriers often hop as small polarons."}}, "run_times": {"this_property": ["r²SCAN+rVV10 single point with band energies, 6 runs (74 atoms, 18 k-points): from 7 s (bands at 1 k-point) to 57 s (bands at 266 k-points) on 16 vCPUs, summing to 3.3 min.", "BoltzTraP2, band interpolation and Boltzmann transport (74 atoms, 7 bands, 565 irreducible k-points): 5 s on 4 vCPUs (Intel Xeon).", "Together these used 53 vCPU-minutes."]}}